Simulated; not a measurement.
{"formula": "C12H14Cl2N2Zn", "space_group": "C2/c", "property": "effective masses", "method": {"name": "r²SCAN+rVV10 without spin–orbit coupling or phonons, as the bare bands' conductivity masses, averaged over each edge's carriers at 300 K", "program": "The DFT code and BoltzTraP2 26.3.1"}, "notes": ["A carrier's mass is the harmonic mean over directions.", "The distance to the next band is the least at one k-point, among the states within 0.1 eV of the edge.", "Values are capped at 50 mₑ. A heavier mass is only rough, and the interpolation's noise can make it far too light.", "Coordinates of k are in the reciprocal axes of the conventional cell.", "The remaining notes are on the crystal's structure and ground state.", "In a crystal of molecules, the gap in r²SCAN+rVV10 was typically 35 to 45% narrower than by G₀W₀ in our tests."], "values": {"electron_mass_mₑ": 3.7, "electron_masses_by_direction_mₑ": {"along b": 2.3, "at 9° from a": 3.6, "at 9° from the normal to the ab plane": 9.9}, "electron_density_of_states_mass_mₑ": 3.8, "effective_density_of_conduction_states_at_300_K_per_cm3": 1.9e+20, "conduction_bottom_at": "zone-boundary point k = (1, 0, 0)", "distance_to_the_next_conduction_band_eV": 0.0, "hole_mass_mₑ": 4.5, "hole_masses_by_direction_mₑ": {"along b": 1.7, "at 4° from the normal to the bc plane": 20, "at 4° from c": "over 50"}, "hole_density_of_states_mass_mₑ": 6.7, "effective_density_of_valence_states_at_300_K_per_cm3": 4.4e+20, "valence_top_at": "near k = (0, 0.49, 0)", "distance_to_the_next_valence_band_eV": 0.0}, "structure": {"cell": {"a": 25.267, "b": 4.708, "c": 11.412, "beta": 108.83}, "sites": [["N", "8f", 0.0589, 0.1961, 0.2084], ["H", "8f", 0.0444, 0.2465, 0.1162], ["H", "8f", 0.0629, 0.381, 0.2573], ["H", "8f", 0.086, 0.2013, 0.5727], ["H", "8f", 0.1465, 0.2705, 0.4109], ["H", "8f", 0.175, 0.4704, 0.6291], ["H", "8f", 0.2358, -0.004, 0.967], ["H", "8f", 0.2503, 0.3665, 0.8251], ["Zn", "4e", 0, 0.9587, 0.25], ["C", "8f", 0.1114, 0.0498, 0.2388], ["C", "8f", 0.1191, 0.1577, 0.6588], ["C", "8f", 0.1531, 0.1075, 0.3499], ["C", "8f", 0.1692, 0.3068, 0.6907], ["C", "8f", 0.2031, 0.0426, 0.8808], ["C", "8f", 0.2113, 0.2499, 0.8016], ["Cl", "8f", 0.0433, 0.3234, 0.912]], "relaxed_in": "r²SCAN+rVV10", "starting_structure": "a measured one from the Crystallography Open Database"}, "ground_state": {"method": "r²SCAN+rVV10", "program": "dft", "energy_above_hull_meV_per_atom": 134, "magnetic_order": "none"}, "notes_on_the_results": {"notes": ["Holes, whose edge lies at a point near k = (0, 0.49, 0): 1.66 mₑ along b, 20.3 at 4° from the normal to the bc plane and 82 at 4° from c, with a harmonic mean of 4.52. Their density-of-states mass, with all bands and valleys, is 6.71 mₑ. At the edge's own wavevector, the next band lies 0.04 eV lower. Among the states within 0.1 eV of the edge, that vertical distance falls to zero.", "The remaining notes are on the crystal's structure and ground state.", "Its volume ends 6% smaller than in the measured structure from which it began. The calculation leaves out thermal and zero-point expansion."], "on_the_method": {"known_error": "We have no test on crystals of molecules or on bands as narrow as its electrons' and holes', whose masses depend strongly on the functional, and whose real carriers often hop as small polarons."}}, "run_times": {"this_property": ["r²SCAN+rVV10 single point with band energies, 7 runs (62 atoms, 15 k-points): from 9 s (bands at 13 k-points) to 89 s (bands at 320 k-points) on 16 vCPUs, summing to 4.5 min.", "BoltzTraP2, band interpolation and Boltzmann transport (62 atoms, 10 bands, 486 irreducible k-points): 13 s on 4 vCPUs (AMD EPYC).", "Together these used 72 vCPU-minutes."]}}